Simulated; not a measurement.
{"formula": "Ti5SiB2", "space_group": "I4/mcm", "property": "relaxed structure and formation energy", "method": {"name": "r²SCAN", "program": "dft", "known_error": "On alloys and other crystals with few anions or none in our tests, it missed measured formation enthalpies by 0.05 eV per atom and volumes by 1.5% on average. Its competing phases and elements may have used any of our builds. Put on one zero, their energies agreed within 0.13 meV per atom in nine of ten, but about one magnetic run in fifty ended in another state."}, "notes": ["A learned potential took the relaxation's first steps, and DFT finished it. No distortion of lower symmetry was looked for, except any that an order of spins or orbitals brings, so the crystal may be unstable against one.", "The hull is built from a list of measured and predicted phases of these elements, in the same method. Most of those were relaxed by a learned potential and then loosely by DFT, which in a few left the potential's cell as it was.", "In our tests the cohesive energies of 22 transition metals missed by 0.4 eV per atom on average, and a compound carries its elements' errors in proportion.", "The states at the Fermi level are averaged over about 0.1 eV.", "A label such as Ti1 counts that element's sites, in the structure's order.", "Our list of phases has no other structure of this formula, so none was compared.", "r²SCAN can give a metal moments that are too large, or that the real one lacks, and can choose the wrong order."], "values": {"formation_energy_eV_per_atom": -0.681, "energy_above_hull_meV_per_atom": 45, "cohesive_energy_eV_per_atom": 5.74, "band_gap_eV": 0.0, "states_at_fermi_level_per_eV_per_atom": 0.67, "unenhanced_sommerfeld_coefficient_mJ_per_K2_per_mol_of_atoms": 1.58, "density_g_per_cm3": 4.47, "volume_Å3_per_atom": 13.43, "magnetic_order": "ferromagnetic", "kind_of_order_is_decided_in_this_method": true, "net_moment_μB_per_formula_unit": 4.14, "dimensions_of_bonding": 3, "is_polar": false, "nearest_neighbours_Å": {"B–B": 1.88, "Ti–B": 2.35, "Ti–Si": 2.62}, "neighbours": {"Ti1": "4 B at 2.49 Å, 8 Ti at 2.75 Å and 2 Si at 2.87 Å", "Ti2": "3 B (2 at 2.35 and 1 at 2.46 Å), 2 Si at 2.62 Å and 11 Ti at 2.75 to 3.36 Å", "Si": "10 Ti (8 at 2.62 and 2 at 2.87 Å)", "B": "1 B at 1.88 Å and 8 Ti (4 at 2.35, 2 at 2.46 and 2 at 2.49 Å)"}, "lowest_mixture_of_other_formulas": [{"formula": "Ti6Si2B", "space_group": "P-62m", "share_of_atoms": 0.562, "formation_energy_eV_per_atom": -0.694, "structure_is_from": "the Materials Project"}, {"formula": "TiB", "space_group": "Pnma", "share_of_atoms": 0.375, "formation_energy_eV_per_atom": -0.893, "structure_is_from": "the Materials Project"}, {"formula": "Ti", "share_of_atoms": 0.062}], "energy_above_that_mixture_meV_per_atom": 45}, "structure": {"cell": {"a": 6.122, "c": 11.467}, "sites": [["Ti", "4c", 0, 0, 0], ["Ti", "16l", 0.1723, 0.6723, 0.1358], ["Si", "4a", 0, 0, 0.25], ["B", "8h", 0.3917, 0.8917, 0]], "relaxed_in": "r²SCAN", "before_relaxation": {"source": "a calculated one from the Open Quantum Materials Database", "space_group": "I4/mcm", "cell": {"a": 6.085, "c": 11.577}, "sites": [["Ti", "4c", 0, 0, 0], ["Ti", "16l", 0.1772, 0.6772, 0.1331], ["Si", "4a", 0, 0, 0.25], ["B", "8h", 0.3926, 0.8926, 0]]}}, "notes_on_the_results": {"notes": ["The formation energy is relative to ω-Ti (lower in r²SCAN than its usual form), diamond Si and α-rhombohedral B."]}, "run_times": {"relaxation_and_ground_state": ["The learned potential PET-MAD, first guess at the structure, which DFT may not use (16 atoms): 12 s on 4 vCPUs (Intel Xeon).", "r²SCAN single point, 5 runs (16 atoms): from 12 s (200 k-points, light settings) to 38 s (200 k-points, spin-polarised, light settings) on 4 vCPUs, summing to 2.0 min.", "r²SCAN single point, 18 runs (spin-polarised): from 9 s (16 atoms, 256 k-points, light settings) to 71 s (64 atoms, 108 k-points) on 16 vCPUs (AMD EPYC), summing to 8.0 min.", "r²SCAN relaxation, 7 runs (spin-polarised): from 18 s (16 atoms, 200 k-points, 6 steps) to 84 s (64 atoms, 54 k-points, 5 steps) on 16 vCPUs (AMD EPYC), summing to 5.7 min.", "r²SCAN single point with band energies (16 atoms, 432 k-points, bands at 112 k-points, spin-polarised): 26 s on 16 vCPUs (AMD EPYC).", "Together these used 3.9 vCPU-hours."]}}